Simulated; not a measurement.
{"formula": "Rb4FeSbCl12", "space_group": "P4/mmm", "property": "band gap", "method": {"name": "HSE06, without phonons or spin–orbit coupling, but for the values that name the coupling", "program": "dft", "known_error": "In our tests on 44 magnetic insulators of 3d metals, HSE06 missed the measured gap, mostly an edge of absorption, by 0.7 eV on average, and was usually too wide."}, "notes": ["That is with the moments along c, and is only an estimate, since a magnet's band edges may be other states in the two methods.", "The remaining notes are on the crystal's structure and ground state.", "r²SCAN+U+rVV10 can choose the wrong magnetic order, or give one to a crystal that really has none."], "structure": {"cell": {"a": 7.035, "c": 9.914}, "sites": [["Rb", "4i", 0, 0.5, 0.2233], ["Fe", "1a", 0, 0, 0], ["Sb", "1d", 0.5, 0.5, 0.5], ["Cl", "2g", 0, 0, 0.2434], ["Cl", "2h", 0.5, 0.5, 0.2589], ["Cl", "4j", 0.2409, 0.2409, 0], ["Cl", "4k", 0.2596, 0.2596, 0.5]], "relaxed_in": "r²SCAN+U+rVV10 (U = 2.5 eV on Fe)", "starting_structure": "a calculated one from the Materials Project"}, "values": {"band_gap_eV": 1.79, "gap_type": null, "least_direct_gap_eV": null, "band_gap_with_spin_orbit_eV": 1.79, "sizes_of_the_largest_moments_within_atomic_spheres_μB": {"Fe": 4.12}}, "ground_state": {"method": "r²SCAN+U+rVV10", "program": "dft", "energy_above_hull_meV_per_atom": 0, "band_gap_eV": 1.0, "band_gap_with_spin_orbit_eV": 1.0, "magnetic_order": "antiferromagnetic"}, "notes_on_the_results": {"notes": ["Whether the gap is direct is left open, since the calculated cell, of 36 atoms, is nearly 8 copies of a smaller one, whose bands it folds together.", "Spin–orbit coupling doesn't change the gap in r²SCAN+U+rVV10 on this structure, and so is taken not to change HSE06's."]}, "run_times": {"this_property": ["HSE06 single point with band energies (36 atoms, 16 k-points, bands at 4 k-points, spin-polarised): 99 s on 32 vCPUs (Intel Xeon)."]}}